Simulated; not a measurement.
{"formula": "Na3Mn(CO3)(PO4)", "space_group": "P2_1/m", "property": "lattice thermal conductivity", "of": {"temperature_K": 300}, "method": {"name": "the phonons' Boltzmann equation by relaxation times, with three-phonon and isotope scattering but none by spins, and wave-like tunnelling between branches, on forces from r²SCAN+U", "program": "The DFT code and phono3py 4.13, with our own scripts for the force constants", "known_error": "In our tests near 300 K, some in PBEsol, crystals that were too anharmonic for this method or had imaginary modes came out at 0.3 to 4 times the measured value."}, "notes": ["An element's sites are numbered in the order in which the structure lists them.", "Wavevectors q are in the reciprocal axes of the conventional cell.", "The remaining notes are on the crystal's structure and ground state.", "In our tests on oxides of divalent Mn or Ni, the gap in r²SCAN with a U was mostly too narrow, by up to 1.8 eV.", "r²SCAN+U can choose the wrong magnetic order, or give one to a crystal that really has none."], "caution": "Some of these results are doubtful; see the notes after them.", "values": {"conductivity_W_per_m_K": null}, "structure": {"cell": {"a": 5.116, "b": 6.726, "c": 8.972, "beta": 90.33}, "sites": [["Na", "2e", 0.2394, 0.25, 0.4174], ["Na", "4f", 0.247, 0.5005, 0.7579], ["Mn", "2e", 0.7771, 0.25, 0.8626], ["C", "2e", 0.7371, 0.25, 0.5611], ["P", "2e", 0.3004, 0.25, 0.0897], ["O", "2e", 0.1779, 0.25, 0.9326], ["O", "2e", 0.5301, 0.25, 0.6427], ["O", "2e", 0.6019, 0.25, 0.0728], ["O", "2e", 0.7176, 0.25, 0.4183], ["O", "2e", 0.9639, 0.25, 0.6246], ["O", "4f", 0.2186, 0.0661, 0.1813]], "relaxed_in": "r²SCAN+U (U = 1.7 eV on Mn)", "starting_structure": "a measured one from the Crystallography Open Database"}, "ground_state": {"method": "r²SCAN+U", "program": "dft", "energy_above_hull_meV_per_atom": 0, "magnetic_order": "antiferromagnetic"}, "notes_on_the_results": {"notes": ["The conductivity isn't settled, since the fitted force constants give imaginary phonons, among them one of 9i cm⁻¹ at q = (0, 0, 1/2) (in the Brillouin zone of P2_1/m), moving the atoms mostly along b, with 42% of its kinetic energy on O (13% on O6), 25% on Mn, 21% on Na (17% on Na2) and 12% on P, which may be the fit's error or a real instability.", "With the imaginary modes simply left out, phono3py gives 1.8 W/(m K) at 300 K, as a mean over directions, with principal values from 1.6 to 2.0. That is by relaxation times and tunnelling, and without four-phonon scattering. It may be far off, and counts as no value. In our test in DFT, five real crystals with modes of up to 110i cm⁻¹ came out at 0.3 to 1.9 times their measured conductivities.", "The forces are those of the antiferromagnetic state that was calculated, at 0 K. Its spins then have less symmetry than the crystal, so the fit averages the force constants over their domains, and misses the harmonic forces by 0.3%. Heat that the spins carry is left out, and so is their scattering of phonons. That scattering would lower the lattice's part, above all where the spins are disordered. In our test at 300 K, MnF₂, MnO and MnTe, and NiO and Fe₂O₃ with a U, came out at 0.7 to 1.4 times their measured conductivities, but Cr₂O₃ at 3.4 times.", "In its harmonic spectrum, by frozen waves, a mode at Γ or on the zone's boundary is too soft, beside the calculation's noise, to be sure of its frequency or that it's real."]}, "run_times": {"this_property": ["Drawing of randomly displaced supercells: 5 s on 4 vCPUs (AMD EPYC).", "r²SCAN+U single point, 40 runs (spin-polarised): from 19 s (156 atoms, 1 k-point) to 2.5 min (260 atoms, 4 k-points) on 16 vCPUs (AMD EPYC), summing to 34 min.", "PBEsol+U single point, 2 runs (52 atoms, spin-polarised): 15 s (16 k-points) and 53 s (72 k-points) on 16 vCPUs (AMD EPYC).", "PBEsol+U relaxation (52 atoms, 16 k-points, spin-polarised, 7 steps): 30 s on 16 vCPUs (AMD EPYC).", "PBEsol+U single point with band energies, 2 runs (52 atoms, 72 k-points, spin-polarised): 62 s (bands at 22 k-points) and 1.8 min (bands at 89 k-points) on 16 vCPUs (AMD EPYC).", "PBEsol+U DFPT permittivity and Born charges with their ground state (52 atoms, 16 k-points, further k-points of its own for the field's response, spin-polarised): 4.1 min on 16 vCPUs (AMD EPYC).", "phono3py, harmonic phonons, after a fit of force constants to given forces (26 atoms, 175 q-points): 3.5 min on 16 vCPUs (Intel Xeon).", "phono3py, phonon Boltzmann transport by relaxation times with three-phonon scattering, after a fit of force constants to given forces (26 atoms, 175 q-points): 4.7 min on 16 vCPUs (Intel Xeon).", "Together these used 14 vCPU-hours."]}}